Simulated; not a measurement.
{"title": "Selective deposition: AlHMe₂ [hydridodimethylaluminium] on a layer of the inhibitor SiMe₃(NMe₂) [(dimethylamino)trimethylsilane] on bare Ru(0001)", "layer": {"each_molecule_binds_by": "SiMe₃(NMe₂) → SiC₅H₁₄N* + ½ H₂", "molecules_in_the_full_cell": 3, "molecules_per_nm2": 1.9, "note": "The layer is taken as given here, whether or not it would form and last at a process's temperature."}, "notation": "A star marks what is bound to the surface, and an inhibitor's group is written as its formula in square brackets.", "series": [{"series": "Selective deposition: AlHMe₂ [hydridodimethylaluminium] on a layer of SiMe₃(NMe₂) [(dimethylamino)trimethylsilane] on each surface", "what_changes": "the surface"}, {"series": "Selective deposition: each precursor on a layer of SiMe₃(NMe₂) [(dimethylamino)trimethylsilane] on bare Ru(0001)", "what_changes": "the precursor"}, {"series": "Selective deposition: AlHMe₂ [hydridodimethylaluminium] on a layer of each inhibitor on bare Ru(0001)", "what_changes": "the inhibitor"}], "method": {"slab": "The slab was cut from the bulk crystal, with 4 atomic layers. The lowest 2 are held at the bulk's places. Its pattern was then repeated in a wider cell. Learned potentials proposed the layer's packing. For this record DFT relaxed all but the 50 held atoms of the slab's 163 (Ru₁₀₀Si₃C₁₅H₄₂N₃), in a periodic cell of 13.49 by 13.49 Å at 120° (1.57 nm²) that is 27.5 Å high. Those atoms and that height are the full layer's.", "dft": "Plane-wave PAW DFT, with a cutoff of 510 eV (around which the plane waves fade out), a 2×2 mesh of k-points shifted from Γ by 0.5 and 0.5 of a step, Gaussian smearing of 0.2 eV and a dipole correction. Each gas is one molecule in a box, at the same cutoff. Structures were converged on r²SCAN+rVV10's own forces, to 0.05 eV/Å, or at worst 0.1, unless a doubt says otherwise, by our optimiser, in which a learned potential only chooses the next point. Each energy is then a single point with a search for lower electronic states, magnetic ones included. The values in optB88-vdW and rev-vdW-DF2 are such single points on r²SCAN+rVV10's structures, and not those methods' own minima or saddles.", "search": "The structures were proposed by the potential PET-MAD (PET-MAD-S 1.6, learned from r²SCAN without spin), with D3(BJ) added. For binding, the whole precursor was dropped on the layer from up to 32 starts, and the lowest were briefly annealed with the layer. A reaction's own start counts as bound too, unless the potential's way in to it has a hump that would hinder it. A lower start behind such a hump is noted, or listed as a reaction if it binds by over 1.8 eV. Each search's energies count from the lowest, in DFT, of a few forms of the layer alone, among them any lower one that it had itself made. These reactions were searched, unless a note says otherwise: the sort that is fastest on the clean face and up to two others, at the roomiest places that the layer leaves, and the likeliest of a few sorts of attack on the inhibitor. For each, the precursor was lowered into the layer from up to 32 starts, held with its bonds half made, and annealed. The lowest structures were climbed to saddles, or scanned along those bonds. Where the top was low, the precursor was also drawn back out by stages, to look for a higher point on its way in. DFT then converged the best path's top and its products, but didn't follow the path between them. A saddle has a negative curvature in DFT along the reacting bonds, and may have soft unstable motions besides. Where none was reached, the top is a structure that springs held, without the springs' energy, which can lie above or below the true saddle. Where the way in has a top too, the values are for the one whose free energy at 500 K is estimated to be higher, and each rate takes whichever is higher by its own method and temperature. A second learned potential also annealed some of the best structures, and its structure is used where DFT found that clearly lower. A lower pose or path, or another reaction altogether, may exist.", "warnings": "The optimiser's points go through the program's interface for dynamics, which can warn of a trajectory's energy whenever the search jumps to an unrelated structure. A real change of electronic state at a given structure shows against its single point, and is then listed as a doubt.", "states": "All of these are r²SCAN+rVV10's, unless a key names another method. An atom's number is its place in the cell, and a bonded neighbour is any atom within about 1.3 times the sum of the covalent radii, which at a saddle can be a mere contact. Energies count from the surface before the step, with any arriving gas far away. The dipole is the whole cell's, and is positive where its positive end is on top. The room above a site is the mean distance to the inhibitors' nearest heavy atom from points 1.5, 3 and 4.5 Å above it, each counted up to 6 Å. Positions are those of the precursor and the atoms that hold it, with the vacuum along +z.", "rates": "Rates are by transition-state theory, from each named method's energies on r²SCAN+rVV10's structures, with a value for each temperature. The spread is the range of the methods' logarithms. rev-vdW-DF2 and optB88-vdW are close kin, so their agreement shows little. Gases are ideal, with their translation, rigid rotation, symmetry number and spin. Vibrations from the clean face are r²SCAN+rVV10's harmonic ones for the same sort of state without the inhibitor, so they leave out any entropy that crowding takes. Estimated vibrations come from a rule of ours, which turns a gas's rigid motions into soft vibrations and is fitted to calculated ones, so their prefactors are only typical ones. On 919 calculated states, most of them outside that fit, it misses the free energy's thermal part by 12% on average (about 13-fold in a rate at 280 °C), and by far more with bulky ligands, so it's shifted to match a like calculated state where there is one. Every site is taken to cover 0.2 nm², to match the calculated one, to ignore its neighbours and to trap each molecule that strikes it while it's empty. Desorption follows from that by detailed balance. “At once” marks a constant over kT/h, about 10¹³ s⁻¹, where this theory fails and no spread is given. A reaction's rate is how fast an unreacted site is converted for good, if that were its only reaction. A product can fall back until its by-product leaves, or until a further step uses it up, which is assumed to take a second. Only the time that a site spends unreacted is counted, so a rate can exceed that step's. The rate includes the wait for a molecule, so it can't exceed the collisions, and methods that all reach that limit may still differ on the barrier. Tunnelling, other conformers and a weakly bound molecule's free gliding are left out, so the spread isn't the whole error. These are single steps on an ideal face, and not rates of growth."}, "known_errors": ["This method's transition states missed our check against measurements: r²SCAN+rVV10 put 18 of 19, mostly of small molecules on silicon and metals, lower against the gas than experiments do, and was off by 0.38 eV on average (76% of their mean size, or 3.7 decades in a rate at 250 °C), and rev-vdW-DF2 by 0.30 eV (59%). A second check judged r²SCAN+rVV10's mean errors by pass marks that we fixed beforehand. Its measurements are mostly of small molecules, and its desorptions mostly of weakly bound ones, near 200 K. The 55 free-energy barriers to desorption from metals were 22% off, mostly too high, which passes, but is no better than guessing one value for all (rev-vdW-DF2 was 30% off, mostly too low, and misses). Without Au and Ag r²SCAN+rVV10's error is 32%, which would miss. The 31 on bare oxides and graphite were 18% off, which passes (rev-vdW-DF2 was 29% off, and misses). The 20 prefactors of desorption were 1.5 decades off, mostly too high, which only just passes, but is no better than guessing one value for all. The 16 free-energy barriers to a first reaction on metals were 26% off, mostly too low, which misses (rev-vdW-DF2 was 26% off, mostly too low, and misses). The 14 free-energy barriers to a layer's decomposition on metals were 51% off, mostly too high, which misses, and is no better than guessing one value for all (rev-vdW-DF2 was 50% off, and misses). The worst was four times too high, in a perfect layer that left its fragments no free site, and 3 more layers gave no value. The 10 chances that a precursor reacts at a collision were 4.2 decades off, too high in 8, which misses, and is no better than guessing one value for all (rev-vdW-DF2 was 4.0 decades off, too high in 8, and misses). About half of those references are our estimates from the dose that saturates a face, whereas the calculation is for its best site. The 12 chances that H₂ or CH₄ reacts at a collision with a metal were 1.6 decades off, too high in 12, which passes (rev-vdW-DF2 was 1.0 decades off, too high in 10, and passes). The 43 full layers' densities were 27% off, which misses. On metals the outcome was right for 42 of 43 molecules that react on heating, and 18 of 27 that leave whole, which misses. Another 5 of its slowest cases hadn't ended. No rate was checked for a precursor of Mo, Ru or Hf, on a native oxide, or for any precursor on a layer.", "The layer is one packing in a small periodic cell, on an ideal slab, and a missing molecule repeats in every cell. A real layer has a range of gaps, and boundaries and dirt, and can spread aside to make room. A co-reactant can also change it, as by hydrolysing a silane's remaining ligands. So these numbers don't say whether a real film grows. No barrier in a layer has been checked against a measurement.", "Forty cases on layers were searched again, from another seed and with twice the effort. In r²SCAN+rVV10, 76 bound states moved by 0.06 eV on average (5% of the binding), and three were lower by 0.2 to 0.9 eV. 126 reactions' tops moved by 0.15 eV (13% of their mean distance from the gas's level): 12 were lower by 0.2 to 1.3 eV, and 14 higher by 0.2 to 1.0. So the fastest rate at 250 °C moved over a hundredfold on 17 of 75 faces. Both searches share their potentials and their rules for sites, and can miss the same path.", "Outside the rates, energies are electronic ones, extrapolated to no smearing, with no zero-point, thermal or entropy terms and no spin–orbit coupling. They hold for this slab and coverage, and the slab's size wasn't varied for this case.", "These are calculated steps on ideal slabs, and no forecast of whether or where a film grows, even where the methods agree. A rule that we built on such steps called 22 of 50 published cases of selective deposition rightly (44%), where always saying “no selectivity” gets 25."], "on_the_full_layer": {"the_layer_alone": {"room_above_the_roomiest_site_Å": 3.2, "work_function_eV": 3.06, "dipole_e_Å": 1.83}, "binding": {"doubts": ["Some of these results are doubtful; see the notes after them."], "value": {"quantity": "adsorption energy of the whole precursor, which is negative where it binds", "eV": {"r²SCAN+rVV10": -0.83, "optB88-vdW": -0.87, "rev-vdW-DF2": -0.7}, "agreement": "The slab's 3 methods with dispersion agree on the sign, and span 0.17 eV, or 20% of r²SCAN+rVV10's value."}, "held_by": "bonding of its Al to an inhibitor's N", "shortest_distances_Å": {"its Al to an inhibitor's N": 2.09}, "height_of_its_Al_above_the_undisturbed_layer's_highest_heavy_atom_Å": 1.3, "bader_charge_of_the_bound_molecule_e": 0.0, "notes_on_the_results": {"doubts": ["The search moved inhibitors by up to 1.9 Å across the face, and the energies include that. No barrier to those moves was calculated, so the layer may block more than this shows."]}}, "reactions": [{"sort": "scission of its Al–Me bond", "equation": "AlHMe₂ → AlHMe* + Me*"}, {"sort": "an attack at the N that anchors the inhibitor, with a ligand going to the face's Ru", "equation": "[C₅H₁₄NSi]* + AlHMe₂ → Me* + [C₅H₁₄NSi]AlHMe*, where the product has changes beyond this equation (1 of the inhibitors' Si–C bonds parted and 1 Al–C bond formed with an inhibitor's C)", "outcome": "DFT converged a saddle. On the way in between the inhibitors, the potential found no hump that lay above both its own top of the reaction and a level 1.1 eV under the gas.", "doubts": ["Some of these results are doubtful; see the notes after them."], "values": [{"quantity": "energy of the saddle, from the layer and the gas apart", "eV": {"r²SCAN+rVV10": 0.76, "optB88-vdW": 0.82, "rev-vdW-DF2": 0.88}, "agreement": "The slab's 3 methods with dispersion agree on the sign, and span 0.12 eV, or 16% of r²SCAN+rVV10's value."}, {"quantity": "barrier, from the bound precursor to the saddle", "eV": {"r²SCAN+rVV10": 1.59, "optB88-vdW": 1.69, "rev-vdW-DF2": 1.58}, "agreement": "The slab's 3 methods with dispersion span 0.11 eV, or 7% of r²SCAN+rVV10's value."}, {"quantity": "reaction energy with all the products on the surface, from the layer and the gas apart", "eV": {"r²SCAN+rVV10": -1.01, "optB88-vdW": -0.88, "rev-vdW-DF2": -0.76}, "agreement": "The slab's 3 methods with dispersion agree on the sign, and span 0.25 eV, or 25% of r²SCAN+rVV10's value."}], "states": [{"state": "the reaction's top", "energy_eV": 0.76, "lengths_Å": {"Al164–N114": 1.97, "Al164–C166": 2.99, "C166–Ru97": 2.21}, "height_of_its_Al_above_the_undisturbed_layer's_highest_heavy_atom_Å": -0.2, "bonded_neighbours_Å": {"Ru97": "C166 2.21, 9 Ru at 2.65 to 2.76", "N114": "C113 1.49, C115 1.50, Si101 1.85, Al164 1.97", "Al164": "H165 1.58, C170 1.94, C115 2.32, N114 1.97", "C166": "H169 1.09, H168 1.10, H167 1.10, Ru97 2.21"}, "bader_charges_e": {"Ru97": 0.11, "N114": -1.58, "Al164": 2.33, "C166": -0.28}, "work_function_eV": 2.88, "dipole_e_Å": 1.98}, {"state": "the products on the surface", "energy_eV": -1.01, "lengths_Å": {"Al164–N114": 2.09, "Al164–C166": 6.27, "C166–Ru97": 2.26}, "height_of_its_Al_above_the_undisturbed_layer's_highest_heavy_atom_Å": 0.8, "bonded_neighbours_Å": {"Ru97": "C166 2.26, 9 Ru at 2.57 to 2.73", "N114": "C113 1.48, C115 1.49, Si101 1.83, Al164 2.09", "Al164": "H165 1.61, C170 1.98, C109 1.98, N114 2.09", "C166": "H169 1.10, H167 1.11, H168 1.12, Ru97 2.26, Ru77 2.30, Ru76 2.36"}, "bader_charges_e": {"Ru97": 0.07, "N114": -1.57, "Al164": 2.37, "C166": -0.41}, "work_function_eV": 4.14, "dipole_e_Å": 0.88}], "notes_on_the_results": {"doubts": ["Its saddle wasn't followed down to the reactants and the products.", "Bonds that the equation doesn't show have changed in the products on the surface (Si101–C109 parted), and its energy includes that."]}}], "not_searched": ["The clean face's reaction AlHMe₂ → AlCH₃* + H* + CH₃*, in which further bonds part too wasn't searched here.", "The clean face's reaction AlHMe₂ → AlCH₄* + CH₂* + H*, in which further bonds part too wasn't searched here."], "rates": {"celsius": [150, 250, 350], "gas_pressure_Pa": 10, "log10_collisions_with_a_site_per_second": [4.5, 4.5, 4.4], "the_whole_molecule": {"vibrations": "estimated", "entropy_of_adsorption_J_per_mol_K_at_250_C_and_1_bar": -186, "desorption": {"log10_prefactor_per_second_at_250_C": 18.0, "arrhenius_activation_energy_eV_at_250_C": {"r²SCAN+rVV10": 0.78, "rev-vdW-DF2": 0.65, "optB88-vdW": 0.83}, "log10_rate_constant_per_second": {"r²SCAN+rVV10": [8.6, 10.4, 11.6], "rev-vdW-DF2": [10.1, 11.7, 12.7], "optB88-vdW": [8.1, 10.0, 11.2], "spread": [2.0, 1.7, 1.5]}}, "log10_share_of_sites_taken_if_it_did_not_react": {"r²SCAN+rVV10": [-4.1, -5.9, -7.2], "rev-vdW-DF2": [-5.6, -7.2, -8.2], "optB88-vdW": [-3.5, -5.5, -6.8], "spread": [2.1, 1.7, 1.4]}}, "reactions": [{"equation": "AlHMe₂ → AlHMe* + Me*"}, {"equation": "[C₅H₁₄NSi]* + AlHMe₂ → Me* + [C₅H₁₄NSi]AlHMe*, where the inhibitor's group is in square brackets, and the product has changes beyond this equation (1 of the inhibitors' Si–C bonds parted and 1 Al–C bond formed with an inhibitor's C)", "vibrations": "estimated", "over_its_transition_state_from_the_bound_molecule": {"log10_prefactor_per_second_at_250_C": 13.2, "log10_rate_constant_per_second": {"r²SCAN+rVV10": [-6.2, -2.5, 0.0], "rev-vdW-DF2": [-6.1, -2.4, 0.1], "optB88-vdW": [-7.4, -3.5, -0.8], "spread": [1.3, 1.1, 0.9]}}, "log10_rate_per_site_per_second_if_it_were_the_only_reaction": {"r²SCAN+rVV10": [-10.3, -8.4, -7.2], "rev-vdW-DF2": [-11.7, -9.6, -8.2], "optB88-vdW": [-11.0, -9.0, -7.7], "spread": [1.4, 1.2, 1.0]}}]}}, "on_the_layer_with_one_molecule_missing": {"the_layer_alone": {"room_above_the_roomiest_site_Å": 5.8, "work_function_eV": 3.49, "dipole_e_Å": 1.47}, "binding": {"value": {"quantity": "adsorption energy of the whole precursor, which is negative where it binds", "eV": {"r²SCAN+rVV10": -3.03, "optB88-vdW": -2.61, "rev-vdW-DF2": -2.62}, "agreement": "The slab's 3 methods with dispersion agree on the sign, and span 0.42 eV, or 14% of r²SCAN+rVV10's value."}, "held_by": "bonding of its Al to the face's Ru, bonding of its H to the face's Ru and bonding of its C to the face's Ru", "shortest_distances_Å": {"its Al to the face's Ru": 2.51}, "height_of_its_Al_above_the_undisturbed_layer's_highest_heavy_atom_Å": -2.6, "bader_charge_of_the_bound_molecule_e": 0.49}, "reactions": [{"sort": "scission of its Al–Me bond", "equation": "AlHMe₂ → AlHMe* + Me*"}], "not_searched": ["No further reaction was searched, since in the learned potential the precursor reacts freely with the face itself."], "rates": {"celsius": [150, 250, 350], "gas_pressure_Pa": 10, "log10_collisions_with_a_site_per_second": [4.5, 4.5, 4.4], "the_whole_molecule": {"vibrations": "estimated", "entropy_of_adsorption_J_per_mol_K_at_250_C_and_1_bar": -186, "desorption": {"log10_prefactor_per_second_at_250_C": 18.0, "arrhenius_activation_energy_eV_at_250_C": {"r²SCAN+rVV10": 2.99, "rev-vdW-DF2": 2.57, "optB88-vdW": 2.57}, "log10_rate_constant_per_second": {"r²SCAN+rVV10": [-17.7, -10.8, -6.2], "rev-vdW-DF2": [-12.7, -6.8, -2.9], "optB88-vdW": [-12.6, -6.8, -2.8], "spread": [5.1, 4.0, 3.4]}}, "log10_share_of_sites_taken_if_it_did_not_react": {"r²SCAN+rVV10": [0.0, 0.0, 0.0], "rev-vdW-DF2": [0.0, 0.0, 0.0], "optB88-vdW": [0.0, 0.0, 0.0], "spread": [0.0, 0.0, 0.0]}}, "reactions": [{"equation": "AlHMe₂ → AlHMe* + Me*"}]}}, "run_times": ["annealing of the layer with the learned potential PET-MAD and D3(BJ), 2 runs (142 to 163 atoms): 579 to 764 s each on 16 vCPUs (Intel Xeon).", "search for the precursor's poses on the layer with the learned potential PET-MAD and D3(BJ), 2 runs (152 to 173 atoms): 696 to 720 s each on 16 vCPUs (Intel Xeon).", "search for the precursor's reaction in the layer with the learned potential PET-MAD and D3(BJ), 3 runs (152 to 173 atoms): 1,948 to 4,003 s each on 16 vCPUs (Intel Xeon).", "r²SCAN+rVV10 relaxation of a molecule in the DFT code, with the learned potential PET-MAD choosing the steps (10 atoms): 53 s on 8 vCPUs (Intel Xeon).", "r²SCAN+rVV10 single point of a molecule in the DFT code, with a search for lower electronic states (10 atoms): 37 s on 8 vCPUs (Intel Xeon).", "r²SCAN+rVV10 relaxation, with the learned potential PET-MAD choosing the steps, 18 runs (142 to 173 atoms): 102 to 1,074 s each on 16 vCPUs (AMD EPYC, Intel Xeon).", "anneals by molecular dynamics, and relaxations with a learned potential, and not DFT, 6 runs (152 to 173 atoms): 69 to 153 s each on one shared H100.", "r²SCAN+rVV10 single point, with a search for lower electronic states, 10 runs (142 to 173 atoms): 1,430 to 3,314 s each on 16 vCPUs (AMD EPYC, Intel Xeon).", "r²SCAN+rVV10 held relaxation, with the learned potential PET-MAD choosing the steps (173 atoms): 475 s on 16 vCPUs (AMD EPYC).", "r²SCAN+rVV10 search for a saddle in the DFT code, with the learned potential PET-MAD choosing the steps, 4 runs (152 to 173 atoms): 1,147 to 1,562 s each on 16 vCPUs (AMD EPYC).", "rev-vdW-DF2 single point, with a search for lower electronic states, 10 runs (142 to 173 atoms): 576 to 1,966 s each on 16 vCPUs (AMD EPYC, Intel Xeon).", "optB88-vdW single point, with a search for lower electronic states, 10 runs (142 to 173 atoms): 673 to 1,066 s each on 16 vCPUs (AMD EPYC, Intel Xeon).", "rev-vdW-DF2 single point of a molecule in the DFT code, with a search for lower electronic states (10 atoms): 30 s on 8 vCPUs (AMD EPYC).", "optB88-vdW single point of a molecule in the DFT code, with a search for lower electronic states (10 atoms): 28 s on 8 vCPUs (AMD EPYC)."]}